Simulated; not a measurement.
{"formula": "Cr4Si4O13", "space_group": "P-1", "property": "orbital make-up of the electronic states", "method": {"name": "r²SCAN+U (U = 1 eV on Cr), with Löwdin's projections of the states", "program": "our DFT code", "known_error": "In our tests on eleven compounds of Cr to Ni, VASP's U, which acts on other orbitals than our DFT code's, gave the d states 1 to 9 points more of the valence edge, in one made the lowest empty state another band's, and moved the d states' centre up by up to 0.4 eV and the anion's p down by up to 0.6 in the five where those were compared, while another choice of orbitals often changes a share by 10 to 60% of itself."}, "notes": ["Our DFT code projects the states on free atoms' orbitals, made orthogonal by Löwdin's method, and our own script averages over energy, so counts and shares are approximate.", "A shell's centre is the mean energy of the middle 80% of its filled states, over all its element's atoms, and its marks are the means around their 10% and 90% points. Its count includes its share of the bonds, so a formally empty shell has one too.", "What a shell has below the lowest energy that is counted, as in the 2s bands of N, O and F, is left out, so its count can be short.", "Energies are from the valence-band top, and states are counted down to −12 eV. A shell may have gaps between its marks, so its centre is a mean and needn't be a level. Weight in a distant band can pull a mark far out, and the centre too.", "The U lowers the filled states of the shell that it acts on and raises the empty ones, so these figures depend on its size.", "The shares of the highest filled and the lowest empty state are means over any states that are degenerate with them. Those within 0.3 eV can differ, since a flatter band nearby can outweigh that state.", "The rest of the states lies in shells that aren't named, such as most elements' outer s, or in no orbital, as between the atoms. Most metals' empty p shells aren't projected on, so their neighbours' counts and shares take in part of that weight.", "The remaining notes are on the crystal's structure and ground state.", "In our tests on oxides, the gap in r²SCAN with a U missed measured ones by 0.5 eV on average, and was about as often too wide as too narrow.", "r²SCAN+U can choose the wrong magnetic order, or give one to a crystal that really has none."], "caution": "The crystal's structure or ground state is in some doubt; see the notes after the results.", "values": {"filled_shells": {"Cr 3d": {"electrons_per_atom": 4.2, "centre_eV": -2.61, "lower_mark_eV": -6.4, "upper_mark_eV": -0.4}, "Si 3p": {"electrons_per_atom": 0.9, "centre_eV": -6.79, "lower_mark_eV": -8.7, "upper_mark_eV": -4.2}, "O 2p": {"electrons_per_atom": 5.1, "centre_eV": -5.16, "lower_mark_eV": -8.1, "upper_mark_eV": -3.0}}, "shares_within_0.3_eV_of_the_valence_band_top_percent": {"Cr 3d": 79, "O 2p": 16, "Si 3p": 1, "the rest": 4}, "shares_within_0.3_eV_of_the_conduction_band_bottom_percent": {"Cr 3d": 70, "O 2p": 19, "Si 3p": 2, "the rest": 9}, "shares_of_the_highest_filled_state_percent": {"Cr 3d": 78, "O 2p": 17, "Si 3p": 1, "the rest": 4}, "shares_of_the_lowest_empty_state_percent": {"Cr 3d": 71, "O 2p": 16, "Si 3p": 3, "the rest": 10}}, "structure": {"cell": {"a": 7.014, "b": 7.573, "c": 9.725, "alpha": 69.29, "beta": 78.86, "gamma": 75.91}, "sites": [["Cr", "2i", 0.0816, 0.0185, 0.1331], ["Cr", "2i", 0.0824, 0.6926, 0.5015], ["Cr", "2i", 0.4153, 0.3089, 0.5194], ["Cr", "2i", 0.409, 0.9204, 0.8817], ["Si", "2i", 0.1231, 0.3581, 0.8089], ["Si", "2i", 0.2406, 0.3228, 0.2267], ["Si", "2i", 0.2262, 0.9292, 0.6619], ["Si", "2i", 0.4559, 0.6197, 0.1972], ["O", "2i", -0.0502, 0.5249, 0.8405], ["O", "2i", 0.0002, 0.0579, 0.6457], ["O", "2i", 0.0858, 0.1408, 0.9044], ["O", "2i", 0.159, 0.4095, 0.6283], ["O", "2i", 0.1781, 0.8192, 0.8408], ["O", "2i", 0.2198, 0.2742, 0.406], ["O", "2i", 0.2807, 0.1466, 0.1622], ["O", "2i", 0.3103, 0.7862, 0.5652], ["O", "2i", 0.318, 0.3687, 0.8648], ["O", "2i", 0.3272, 0.8202, 0.1044], ["O", "2i", 0.4263, 0.4334, 0.1645], ["O", "2i", 0.4154, 0.5879, 0.3763], ["O", "2i", 0.3939, 0.0501, 0.6599]], "relaxed_in": "r²SCAN+U (U = 1 eV on Cr)", "starting_structure": "a calculated one from the Materials Project"}, "ground_state": {"method": "r²SCAN+U", "program": "our DFT code", "energy_above_hull_meV_per_atom": 110, "magnetic_order": "antiferromagnetic"}, "notes_on_the_results": {"notes": ["The remaining notes are on the crystal's structure and ground state.", "The crystal's relaxation moved far from the starting structure.", "The lowest calculated mixture of competing phases rests on the fitted energy of Cr, with which that metal's compounds are usually off by 0.1 eV for each of its atoms, and seldom by over 0.3. Alloys and other metal-rich compounds of Cr are left out in r²SCAN+U, and one of them might lower the mixture.", "The electrons with a U may settle in several states, and this is the lowest that a search found in this cell."]}, "run_times": {"this_property": ["Our DFT code, r²SCAN+U single point with density of states (84 atoms, 36 k-points, 240-point k-mesh for the density of states, spin-polarised): 24 min on 16 vCPUs (AMD EPYC)."]}}